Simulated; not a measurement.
{"formula": "NaMn(CN)3", "space_group": "R-3", "property": "altermagnetism and spin splitting", "method": {"name": "r²SCAN", "program": "dft", "known_error": "Its classing of a given order agreed with a second analysis for all 137 antiferromagnets in our tests, so it is as sure as the calculated order and structure."}, "notes": ["These values belong to the calculated collinear order, which may well not be the real one, and another order would have others.", "The remaining notes are on the crystal's structure and ground state.", "r²SCAN can choose the wrong magnetic order, or give one to a crystal that really has none."], "caution": "The crystal's structure or ground state is in some doubt; see the notes after the results.", "structure": {"cell": {"a": 6.435, "c": 19.469}, "sites": [["Na", "6c", 0, 0, 0.1861], ["Mn", "3a", 0, 0, 0], ["Mn", "3b", 0, 0, 0.5], ["C", "18f", 0.0284, 0.2488, 0.0608], ["N", "18f", 0.0051, 0.2863, 0.437]], "relaxed_in": "r²SCAN", "starting_structure": "a measured one from the Crystallography Open Database"}, "values": {"is_altermagnet": false, "largest_spin_moment_within_a_sphere_μB": 4.13}, "ground_state": {"method": "r²SCAN", "program": "dft", "energy_above_hull_meV_per_atom": 196, "magnetic_order": "antiferromagnetic", "kind_of_order_is_decided_in_this_method": false}, "notes_on_the_results": {"notes": ["In the calculated order, spins are opposed in 2/3 of the Mn1–Mn2 pairs at 4.93 Å and in 2/3 of the Mn1–Mn1 pairs at 6.44 Å. An element's sites are numbered as they come in the structure. The real crystal's pattern can be another.", "It isn't an altermagnet, since a translation takes one spin's atoms to the other's, which makes the two spins' bands the same at every k-point. None of the orders that were searched is one.", "The remaining notes are on the crystal's structure and ground state.", "The magnetic order is undecided, since the lowest states are too close to rank with confidence.", "In its magnetic order, a distortion strains the crystal by up to 0.9% and shifts atoms by up to 0.04 Å, which is averaged out in the structure that is given.", "Without a U, the gap in r²SCAN of a compound with moments on an open d shell can be several times too narrow."]}}